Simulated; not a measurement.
{"material": "amorphous SiO₂/largely crystalline HfO₂ with an oxide layer of 50% Lu and 50% V", "family": "dipole layers between amorphous silica and largely crystalline hafnia", "design": {"dopant": "V", "codopant": "Lu", "share": 50}, "added_cations_1e14_per_cm2": {"Lu": 3.63, "V": 3.63}, "method": "Learned potentials made this structure. NEP89 quenched the two films, and PET-MAD relaxed them, and then, with every mass set to 25 u, melted the middle of the stack at 5000 K, held it at 3200 K for 4.5 ps, cooled it to 1400 K in 9 ps and then to 100 K, and relaxed it. r²SCAN at 500 eV (PAW, Γ point, dipole correction) then relaxed it for up to 12 steps, towards 0.12 eV/Å. Atoms tagged 0 stayed where the potentials put them, and those tagged 2 moved as one body. The undoped stacks' and crystalline oxides' values were calculated beforehand in the DFT code, with the same PAW files. A threshold shift is the vacuum step of a blank, which is the same stack with a layer of HfO₂, less this stack's.", "check_against_measurements": "This method missed its check: for six elements, differences between mean shifts were 0.32 V off, where 0.25 was allowed and predicting no change gives 0.44. That supports a large change's direction, and not its size. The other quantities are unchecked. No measured shift was compared for Lu. No measured shift was compared for V.", "limits": "There is no silicon channel, gate metal or fixed charge, and the layer was put at the interface by hand. The potentials have no explicit long-range electrostatics. PET-MAD's energies favour large dipoles more than r²SCAN's do, so it probably exaggerates differences between layers. The slab's free faces can set its gap. The melt's height is fixed by an assumed volume for each oxide, which the added thickness mostly repeats.", "note": "This is one small glass. Its step scatters from glass to glass by 0.6 to 1.2 V, depending on the layer, so only the mean of many is a prediction. A state's shares are as the DFT code divides it among the atoms, and another division would give other shares.", "zero_of_the_shifts": "The blank only adds HfO₂ to HfO₂, which should shift nothing, yet its vacuum step lies 0.26 ± 0.05 V from that of the stack with no layer, for an unknown cause. So the zero of these shifts is unsure by about that much, and those from the blank were mostly more negative than the measured ones. This layer's mean shift is negative from the blank and positive from the stack with no layer, so the calculation doesn't show which way it moves a threshold.", "threshold_shift_of_all_cells_V": {"mean": -0.132, "standard_error": 0.076, "cells": 128, "mean_from_the_stack_with_no_layer": 0.132}, "r2SCAN": {"vacuum_step_hafnia_less_silica_eV": -0.719, "slab_gap_eV": 2.008, "highest_filled_state_shares": {"O": 0.95, "Si": 0.0, "Hf": 0.05, "Lu": 0.0, "V": 0.0}, "lowest_empty_state_shares": {"O": 0.23, "Si": 0.0, "Hf": 0.02, "Lu": 0.01, "V": 0.74}, "threshold_shift_V": -1.28, "largest_force_left_eV_per_angstrom": 0.106, "dopants": {"Lu": {"effective_coordination_number": 4.91, "oxygen_bond_angstrom": 2.161, "share_of_its_oxygens_on_Si": 0.35, "share_of_its_oxygens_on_Hf": 0.7}, "V": {"effective_coordination_number": 3.83, "oxygen_bond_angstrom": 1.722, "share_of_its_oxygens_on_Si": 0.19, "share_of_its_oxygens_on_Hf": 0.69}}, "Si_O_Si_bridges": 42, "oxygens_on_one_Si": 12, "O_O_bonds": 0}, "HSE06_on_that_structure": {"vacuum_step_hafnia_less_silica_eV": -0.751, "slab_gap_eV": 3.264}, "structure_from_the_learned_potentials": {"cell_angstrom": [10.5, 10.5, 30.0], "elements": "O O O O Si O O Si O O O Si O O Si O O Si O O O O O O O O O O Si O Si O Si O O Si O Si O O O O Si O Si O O Si O O Si Si Si O O Si O O O O O Si Si O Si Si O Si Si Si O O O O O O O O O O O Hf Hf O Hf Hf O O O O O O O O O O O O O Hf O Hf O Hf O O O Hf O O O O Hf O O O O O Hf O Hf O Hf Hf Hf Hf Hf Hf Hf Hf O O O Hf Hf O O Hf O O O Hf O Hf Lu O O Lu O O O O Lu V O O O O O O Lu O V V O O V O", "tags": "101111010100111100110011010010011000100010010101010101110000000101001001112111112221212111222121222222121211122211112212112111112122122222221112111111111111111111111111", "positions_angstrom": [[1.305, 2.029, 10.055], [8.316, 8.392, 5.675], [5.346, 4.862, 12.314], [1.785, 0.604, 12.2], [1.434, 2.121, 11.692], [8.585, 4.355, 12.497], [6.318, 6.711, 5.496], [3.488, 5.294, 16.403], [1.421, 1.264, 5.75], [5.732, 2.183, 12.664], [6.534, 1.057, 6.175], [5.37, 5.598, 6.188], [3.899, 9.674, 10.385], [4.424, 5.25, 9.964], [9.11, 10.251, 13.552], [10.476, 2.555, 12.257], [9.181, 1.003, 5.816], [1.27, 0.757, 9.047], [7.573, 0.012, 13.006], [8.014, 2.015, 11.421], [0.269, 9.429, 5.951], [5.67, 9.144, 5.983], [8.446, 7.184, 12.484], [3.168, 7.406, 9.338], [2.613, 5.385, 7.791], [6.63, 6.588, 10.7], [7.86, 4.992, 8.352], [8.038, 2.604, 7.533], [5.224, 6.058, 11.249], [3.978, 0.631, 5.951], [2.709, 4.539, 6.407], [9.203, 6.257, 10.186], [3.312, 8.229, 10.752], [3.137, 3.019, 6.704], [5.168, 0.045, 8.248], [8.206, 8.943, 8.575], [0.926, 9.973, 9.967], [0.126, 0.5, 6.333], [1.202, 4.577, 5.814], [2.591, 0.856, 8.12], [2.538, 3.157, 12.15], [9.595, 8.329, 7.996], [6.825, 8.054, 6.257], [4.303, 7.311, 11.668], [2.78, 1.459, 6.619], [6.186, 0.261, 10.805], [8.992, 4.563, 6.012], [8.113, 7.215, 10.891], [10.44, 6.802, 6.022], [4.33, 5.074, 15.041], [10.389, 5.257, 6.495], [1.043, 9.793, 11.592], [3.793, 6.082, 8.631], [9.499, 0.99, 14.468], [9.457, 3.662, 10.104], [6.827, 1.1, 12.037], [3.939, 5.173, 5.519], [8.042, 10.459, 8.009], [7.034, 8.044, 7.886], [0.086, 0.824, 7.946], [4.993, 6.322, 7.588], [9.786, 8.22, 6.381], [7.77, 4.099, 7.002], [8.167, 8.678, 10.174], [9.235, 4.966, 9.222], [4.889, 0.332, 9.808], [6.305, 4.276, 6.344], [5.329, 0.082, 6.625], [9.146, 3.122, 11.585], [7.97, 1.132, 6.898], [10.423, 5.112, 8.13], [4.324, 1.804, 9.888], [6.24, 0.474, 16.372], [9.93, 3.585, 20.781], [5.773, 7.05, 24.45], [7.6, 5.397, 18.816], [1.963, 0.052, 20.62], [7.012, 5.586, 14.293], [4.688, 0.071, 20.706], [1.836, 5.349, 16.23], [8.535, 1.798, 22.688], [1.815, 8.795, 24.076], [4.402, 0.046, 22.977], [3.73, 10.462, 16.85], [9.649, 3.548, 22.977], [10.409, 5.361, 16.586], [5.814, 5.293, 22.494], [7.538, 1.749, 18.688], [10.058, 1.614, 18.835], [2.438, 5.328, 19.036], [8.215, 7.044, 24.502], [2.963, 0.046, 24.501], [3.286, 5.296, 22.689], [4.87, 8.826, 18.732], [0.522, 7.048, 24.448], [4.566, 3.104, 20.791], [5.773, 3.546, 24.452], [0.565, 8.794, 22.491], [2.963, 3.546, 24.504], [1.815, 5.296, 24.076], [8.214, 0.045, 24.5], [7.067, 8.795, 24.077], [4.548, 7.435, 20.87], [1.816, 1.794, 24.076], [5.043, 5.344, 19.508], [0.564, 5.296, 22.49], [9.922, 0.048, 20.869], [0.878, 8.822, 20.425], [7.166, 6.938, 20.664], [3.286, 1.797, 22.688], [8.537, 8.795, 22.687], [8.535, 5.297, 22.686], [8.78, 7.13, 19.167], [4.56, 2.29, 15.355], [3.914, 4.054, 17.345], [4.861, 1.709, 18.518], [8.214, 3.547, 24.504], [5.813, 1.788, 22.494], [6.09, 8.803, 20.408], [0.563, 1.787, 22.492], [3.423, 3.508, 19.207], [7.217, 0.064, 20.606], [7.066, 1.794, 24.078], [8.722, 0.019, 19.175], [3.438, 7.079, 19.267], [0.877, 5.289, 20.414], [0.826, 1.791, 20.376], [5.654, 3.78, 14.262], [4.4, 3.547, 22.98], [3.365, 0.039, 19.128], [2.963, 7.046, 24.502], [5.814, 8.794, 22.494], [2.338, 8.778, 18.856], [9.652, 0.047, 22.975], [7.066, 5.296, 24.078], [3.286, 8.796, 22.687], [0.523, 3.548, 24.446], [4.401, 7.048, 22.977], [5.773, 0.047, 24.45], [0.522, 0.046, 24.448], [1.904, 3.532, 20.639], [6.096, 1.785, 20.295], [9.885, 6.981, 20.841], [9.652, 7.047, 22.975], [8.809, 3.49, 18.971], [10.108, 9.733, 12.35], [7.52, 8.71, 18.887], [5.002, 8.642, 16.701], [3.926, 6.796, 17.08], [9.54, 3.613, 16.823], [1.909, 7.072, 20.68], [1.969, 8.45, 11.663], [8.487, 1.815, 16.087], [8.454, 5.739, 13.541], [2.342, 1.794, 18.859], [7.1, 3.653, 20.539], [9.707, 5.732, 14.681], [8.765, 10.153, 16.963], [9.279, 7.209, 16.959], [9.115, 8.92, 14.579], [4.323, 3.25, 11.245], [10.029, 8.815, 18.981], [6.526, 5.302, 20.251], [8.548, 8.637, 16.178], [6.934, 8.255, 15.988], [7.138, 3.067, 15.209], [4.857, 1.306, 16.683], [10.225, 5.486, 18.676]]}, "structure_after_r2SCAN": {"cell_angstrom": [10.5, 10.5, 30.0], "elements": "O O O O Si O O Si O O O Si O O Si O O Si O O O O O O O O O O Si O Si O Si O O Si O Si O O O O Si O Si O O Si O O Si Si Si O O Si O O O O O Si Si O Si Si O Si Si Si O O O O O O O O O O O Hf Hf O Hf Hf O O O O O O O O O O O O O Hf O Hf O Hf O O O Hf O O O O Hf O O O O O Hf O Hf O Hf Hf Hf Hf Hf Hf Hf Hf O O O Hf Hf O O Hf O O O Hf O Hf Lu O O Lu O O O O Lu V O O O O O O Lu O V V O O V O", "tags": "101111010100111100110011010010011000100010010101010101110000000101001001112111112221212111222121222222121211122211112212112111112122122222221112111111111111111111111111", "positions_angstrom": [[1.294, 2.019, 10.064], [8.316, 8.392, 5.675], [5.508, 4.88, 12.251], [1.783, 0.602, 12.198], [1.492, 2.132, 11.694], [8.5, 4.276, 12.494], [6.318, 6.711, 5.496], [3.729, 5.271, 16.257], [1.421, 1.264, 5.75], [5.9, 2.19, 12.578], [6.534, 1.057, 6.175], [5.37, 5.598, 6.188], [3.954, 9.647, 10.41], [4.445, 5.254, 9.949], [9.11, 10.199, 13.49], [10.583, 2.687, 12.272], [9.181, 1.003, 5.816], [1.27, 0.757, 9.047], [7.562, -0.113, 12.946], [8.214, 1.859, 11.415], [0.269, 9.429, 5.951], [5.67, 9.144, 5.983], [8.411, 7.165, 12.453], [3.173, 7.403, 9.344], [2.613, 5.385, 7.791], [6.628, 6.656, 10.593], [7.86, 4.992, 8.352], [8.038, 2.604, 7.533], [5.275, 6.069, 11.21], [3.978, 0.631, 5.951], [2.709, 4.539, 6.407], [9.211, 6.266, 10.172], [3.336, 8.214, 10.763], [3.137, 3.019, 6.704], [5.168, 0.045, 8.248], [8.206, 8.943, 8.575], [0.971, 9.955, 9.949], [0.126, 0.5, 6.333], [1.202, 4.577, 5.814], [2.591, 0.856, 8.12], [2.652, 3.12, 12.129], [9.595, 8.329, 7.996], [6.825, 8.054, 6.257], [4.318, 7.283, 11.677], [2.78, 1.459, 6.619], [6.252, 0.27, 10.729], [8.992, 4.563, 6.012], [8.119, 7.23, 10.86], [10.44, 6.802, 6.022], [4.47, 5.071, 14.836], [10.389, 5.257, 6.495], [1.061, 9.787, 11.575], [3.793, 6.082, 8.631], [9.472, 0.982, 14.343], [9.441, 3.665, 10.106], [6.93, 1.044, 11.978], [3.939, 5.173, 5.519], [8.042, 10.459, 8.009], [7.034, 8.044, 7.886], [0.086, 0.824, 7.946], [4.993, 6.322, 7.588], [9.786, 8.22, 6.381], [7.77, 4.099, 7.002], [8.196, 8.703, 10.174], [9.235, 4.966, 9.222], [4.908, 0.315, 9.808], [6.305, 4.276, 6.344], [5.329, 0.082, 6.625], [9.201, 3.101, 11.594], [7.97, 1.132, 6.898], [10.423, 5.112, 8.13], [4.299, 1.767, 9.914], [6.484, 0.486, 16.106], [10.428, 3.586, 20.62], [6.288, 7.041, 24.276], [8.048, 5.383, 18.678], [2.444, 0.041, 20.465], [7.177, 5.585, 14.385], [5.184, 0.06, 20.517], [2.084, 5.313, 16.103], [9.05, 1.79, 22.514], [2.33, 8.787, 23.903], [4.917, 0.038, 22.803], [4.016, 10.521, 16.736], [10.164, 3.54, 22.803], [10.662, 5.334, 16.417], [6.329, 5.284, 22.32], [7.968, 1.742, 18.463], [10.501, 1.615, 18.692], [2.895, 5.316, 18.873], [8.73, 7.036, 24.329], [3.478, 0.038, 24.327], [3.802, 5.288, 22.515], [5.312, 8.815, 18.515], [1.037, 7.04, 24.275], [5.057, 3.093, 20.616], [6.288, 3.537, 24.278], [1.08, 8.786, 22.318], [3.478, 3.537, 24.331], [2.33, 5.287, 23.903], [8.729, 0.037, 24.327], [7.582, 8.786, 23.904], [5.047, 7.425, 20.686], [2.331, 1.785, 23.903], [5.504, 5.321, 19.339], [1.079, 5.288, 22.316], [10.422, 0.024, 20.696], [1.347, 8.807, 20.245], [7.64, 6.914, 20.523], [3.801, 1.789, 22.514], [9.052, 8.787, 22.514], [9.05, 5.289, 22.513], [9.226, 7.106, 19.036], [4.672, 2.232, 15.116], [4.254, 4.019, 17.138], [5.295, 1.723, 18.324], [8.729, 3.539, 24.33], [6.328, 1.78, 22.321], [6.545, 8.804, 20.217], [1.078, 1.779, 22.319], [3.886, 3.5, 19.053], [7.705, 0.069, 20.428], [7.581, 1.786, 23.905], [9.202, 0.004, 19.023], [3.89, 7.065, 19.117], [1.348, 5.276, 20.242], [1.303, 1.788, 20.212], [5.826, 3.765, 14.204], [4.916, 3.539, 22.807], [3.815, 0.037, 18.976], [3.478, 7.037, 24.328], [6.329, 8.785, 22.32], [2.796, 8.77, 18.692], [10.167, 0.038, 22.802], [7.581, 5.287, 23.905], [3.801, 8.788, 22.513], [1.038, 3.54, 24.272], [4.916, 7.04, 22.804], [6.288, 0.039, 24.276], [1.037, 0.038, 24.275], [2.395, 3.529, 20.486], [6.564, 1.773, 20.113], [10.385, 6.977, 20.67], [10.167, 7.038, 22.801], [9.254, 3.487, 18.845], [10.11, 9.709, 12.28], [7.987, 8.682, 18.748], [5.154, 8.651, 16.48], [4.197, 6.763, 16.907], [9.786, 3.611, 16.66], [2.396, 7.062, 20.52], [2.002, 8.454, 11.674], [8.618, 1.811, 16.082], [8.539, 5.717, 13.502], [2.787, 1.794, 18.71], [7.581, 3.632, 20.387], [9.893, 5.723, 14.507], [9.067, 10.146, 16.846], [9.569, 7.178, 16.82], [9.194, 8.872, 14.506], [4.431, 3.256, 11.22], [10.488, 8.796, 18.796], [6.976, 5.286, 20.116], [8.753, 8.609, 16.147], [7.133, 8.236, 16.02], [7.183, 3.081, 15.339], [5.134, 1.359, 16.482], [10.658, 5.461, 18.499]]}, "run_times": ["melt and quench of 2 cells with the learned potential PET-MAD, 64 runs (168 atoms): 2,407 to 5,410 s each on 4 vCPUs (AMD EPYC, Intel Xeon).", "r²SCAN relaxation, 128 runs (168 atoms): 108 to 1,601 s each on 16 vCPUs (AMD EPYC, Intel Xeon).", "HSE06 single point, 4 runs (168 atoms): 664 to 1,218 s each on 16 vCPUs (AMD EPYC, Intel Xeon)."]}